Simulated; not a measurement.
{"formula": "LiMnF4·H2O", "space_group": "Pnma", "property": "refractive index and optical absorption", "method": {"name": "r²SCAN+U by independent particles, moved to HSE06's gap, without excitons, local fields, phonons or spin–orbit coupling", "program": "dft", "known_error": "We have no test on magnets, and in our tests on 54 other crystals with direct gaps over 1.2 eV, it missed the refractive index measured below the gap by 3% on average."}, "notes": ["In a magnet one shift for all transitions is crude, and those within an ion's own shell, which colour many such crystals, are missing.", "The onsets share the error of HSE06's gap. In our tests on 44 magnetic insulators of 3d metals, HSE06 missed the measured gap, mostly an edge of absorption, by 0.7 eV on average, and was usually too wide.", "Coordinates of k are in the reciprocal axes of the conventional cell.", "The remaining notes are on the crystal's structure and ground state.", "In our tests on five chlorides and bromides, the gap in r²SCAN with a U was up to 1.5 eV too narrow. We have tested no fluoride, whose gap may be several eV too narrow.", "r²SCAN+U can choose the wrong magnetic order, or give one to a crystal that really has none."], "caution": "The crystal's structure or ground state is in some doubt; see the notes after the results.", "values": {"refractive_index_at_long_wavelengths": 1.54, "electronic_permittivity": 2.36, "refractive_index_at_589_nm": 1.57, "refractive_index_at_589_nm_by_polarisation": {"along a": 1.57, "along b": 1.57, "along c": 1.55}, "birefringence_at_long_wavelengths": 0.04, "birefringence_at_589_nm": 0.027, "abbe_number": 23, "onset_of_direct_absorption_at_1_per_μm_eV": 3.79, "onset_above_band_gap_eV": 0.09, "onset_of_direct_absorption_at_10_per_μm_eV": 3.84, "direct_absorption_at_589_nm_per_μm": 0, "efficiency_of_an_ideal_solar_cell_0.5_μm_thick_by_direct_absorption_percent": 0.3}, "structure": {"cell": {"a": 5.321, "b": 12.256, "c": 5.422}, "sites": [["Li", "4c", 0.2084, 0.25, 0.2694], ["Mn", "4a", 0, 0, 0], ["O", "4c", 0.4503, 0.25, 0.9565], ["H", "8d", 0.1029, 0.6864, 0.3642], ["F", "8d", 0.0364, 0.6407, 0.8885], ["F", "8d", 0.2198, 0.544, 0.3163]], "relaxed_in": "r²SCAN+U (U = 1.7 eV on Mn)", "starting_structure": "a calculated one from the Materials Project"}, "ground_state": {"method": "r²SCAN+U", "program": "dft", "energy_above_hull_meV_per_atom": 0, "magnetic_order": "ferromagnetic", "kind_of_order_is_decided_in_this_method": false}, "notes_on_the_results": {"notes": ["Every transition is moved up by 1.70 eV, which makes the least direct gap 3.74 eV, as in HSE06. The band gap in HSE06 is 3.70 eV, and without phonons nothing is absorbed between the two.", "The transition across r²SCAN+U's least direct gap, at a point near k = (0.11, 0, 0.13), is forbidden or nearly so: its Kane energy 2|p|²/m is under 0.01 eV. No transition at that point up to 3.0 eV higher has a mean Kane energy of 1 eV. But absorption is strong just above that gap, so the transition across the least direct gap doesn't describe the edge.", "The polarisations' onsets lie close together: their spread, from where one reaches 1 per μm to where all do, is 0.05 eV.", "Up to 11 eV, the mean ε₂, smoothed, has peaks of 1.1 at 4.0 eV, 0.18 at 5.6 eV, 1.2 at 7.5 eV and 2.2 at 8.7 eV.", "The remaining notes are on the crystal's structure and ground state.", "The magnetic order is undecided, since the lowest states are too close to rank with confidence.", "The gap depends on the order: in r²SCAN+U and on the same k-points, another state, with opposed spins and no net moment, has a gap that is 0.06 eV wider."]}, "run_times": {"this_property": ["HSE06 single point with band energies (36 atoms, 18 k-points, bands at 9 k-points, spin-polarised): 70 s on 16 vCPUs (AMD EPYC).", "r²SCAN+U single point with independent-particle optics, 2 runs (36 atoms, 100 k-points, spin-polarised): 52 s (1 k-point for the optics, 67 empty bands) and 12 min (107 empty bands) on 16 vCPUs (AMD EPYC).", "Together these used 3.9 vCPU-hours."]}}